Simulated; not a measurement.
{"formula": "LaBiV2O8", "space_group": "I-4m2", "property": "Raman spectrum", "method": {"name": "harmonic modes at Γ, from force constants, Born charges and Raman tensors by perturbation theory in r²SCAN, with Placzek's formula for a powder's areas at 532 nm and 300 K, off resonance", "program": "The DFT code, with our own scripts for the modes, their symmetries and their areas", "known_error": "In our tests on 40 insulators, half of 110 measured Raman lines were met within 1.4%, and nine in ten within 7%; the line of largest area was the one that is measured strongest in 8 of 10 crystals (whose spectra we took from memory), and no efficiency was set against a measured one."}, "notes": ["Strongest means of largest area. Widths aren't calculated, and a narrow line may stand taller.", "Only a few kinds of bond are examined in naming a mode's motion, so it may also stretch others.", "The vibrations are calculated without spin–orbit coupling, which can shift them with such heavy atoms.", "Stability away from Γ wasn't calculated.", "The remaining notes are on the crystal's structure and ground state.", "With spin–orbit coupling a gap in r²SCAN is usually too narrow, so it needn't be nearer the real one than the gap without."], "structure": {"cell": {"a": 7.389, "c": 6.494}, "sites": [["La", "2a", 0, 0, 0], ["Bi", "2c", 0, 0.5, 0.25], ["V", "2b", 0, 0, 0.5], ["V", "2d", 0, 0.5, 0.75], ["O", "8i", 0.1804, 0, 0.6656], ["O", "8i", 0.323, 0, 0.0799]], "relaxed_in": "r²SCAN", "starting_structure": "a calculated one from the Materials Project"}, "values": {"lines_allowed_by_symmetry": 22, "strongest_line_cm-1": 363, "strongest_line_percent_of_area": 28, "strongest_line_efficiency_1e-9_per_cm_per_sr": 560, "total_efficiency_1e-9_per_cm_per_sr": 2000, "lines": [{"frequency_cm-1": 59, "symmetry": "E", "area_percent_of_strongest": 19, "kinetic_energy_and_motion": "Bi 57%, O 22%; stretches Bi–O"}, {"frequency_cm-1": 64, "symmetry": "B2", "area_percent_of_strongest": 22, "kinetic_energy_and_motion": "Bi 62%, La 18%, O 16%"}, {"frequency_cm-1": 111, "symmetry": "E", "area_percent_of_strongest": 2, "kinetic_energy_and_motion": "O 44%, V 33%, La 19%; shifts VO₄ groups"}, {"frequency_cm-1": 151, "symmetry": "B2", "area_percent_of_strongest": "<1", "kinetic_energy_and_motion": "O 47%, La 31%, V 22%; shifts VO₄ groups"}, {"frequency_cm-1": 152, "symmetry": "E", "area_percent_of_strongest": 6, "kinetic_energy_and_motion": "O 53%, La 30%, V 16%"}, {"frequency_cm-1": 214, "symmetry": "E", "area_percent_of_strongest": 20, "kinetic_energy_and_motion": "O 84%; turns VO₄ groups"}, {"frequency_cm-1": 226, "symmetry": "E", "area_percent_of_strongest": 6, "kinetic_energy_and_motion": "O 75%, La 16%; stretches Bi–O and La–O"}, {"frequency_cm-1": 240, "symmetry": "B2", "area_percent_of_strongest": "<1", "kinetic_energy_and_motion": "O 50%, La 26%, V 24%; shifts VO₄ groups"}, {"frequency_cm-1": 260, "symmetry": "B1", "area_percent_of_strongest": 17, "kinetic_energy_and_motion": "O 100%; bends VO₄ groups"}, {"frequency_cm-1": 293, "symmetry": "E", "area_percent_of_strongest": "<1", "kinetic_energy_and_motion": "O 82%, V 18%; bends VO₄ groups"}, {"frequency_cm-1": 326, "symmetry": "B1", "area_percent_of_strongest": 1, "kinetic_energy_and_motion": "O 100%; bends VO₄ groups"}, {"frequency_cm-1": 362, "symmetry": "E", "area_percent_of_strongest": "<1", "kinetic_energy_and_motion": "O 90%; bends VO₄ groups"}, {"frequency_cm-1": 363, "symmetry": "A1", "area_percent_of_strongest": 100, "kinetic_energy_and_motion": "O 100%; bends VO₄ groups"}, {"frequency_cm-1": 425, "symmetry": "B2", "area_percent_of_strongest": "<1", "kinetic_energy_and_motion": "O 70%, V 28%; bends VO₄ groups"}, {"frequency_cm-1": 435, "symmetry": "A1", "area_percent_of_strongest": "<1", "kinetic_energy_and_motion": "O 100%; bends VO₄ groups"}, {"frequency_cm-1": 444, "symmetry": "B2", "area_percent_of_strongest": 7, "kinetic_energy_and_motion": "O 72%, V 27%; bends VO₄ groups"}, {"frequency_cm-1": 751, "symmetry": "E", "area_percent_of_strongest": 4, "kinetic_energy_and_motion": "O 62%, V 38%; stretches V–O antisymmetrically"}, {"frequency_cm-1": 780, "symmetry": "B2", "area_percent_of_strongest": 1, "kinetic_energy_and_motion": "O 58%, V 41%; stretches V–O antisymmetrically"}, {"frequency_cm-1": 789, "symmetry": "E", "area_percent_of_strongest": 2, "kinetic_energy_and_motion": "O 67%, V 33%; stretches V–O antisymmetrically"}, {"frequency_cm-1": 792, "symmetry": "B2", "area_percent_of_strongest": 48, "kinetic_energy_and_motion": "O 65%, V 35%; stretches V–O antisymmetrically"}, {"frequency_cm-1": 860, "symmetry": "A1", "area_percent_of_strongest": 35, "kinetic_energy_and_motion": "O 100%; stretches V–O symmetrically"}, {"frequency_cm-1": 889, "symmetry": "A1", "area_percent_of_strongest": 63, "kinetic_energy_and_motion": "O 100%; stretches V–O symmetrically"}], "optical_modes_by_where_symmetry_allows_them": {"Raman": "4A1 + 2B1", "Raman and infrared": "7B2 + 9E", "neither Raman nor infrared": "2A2"}, "mean_electronic_permittivity": 4.59}, "ground_state": {"method": "r²SCAN", "program": "dft", "energy_above_hull_meV_per_atom": 7, "magnetic_order": "none"}, "notes_on_the_results": {"notes": ["In the vibration at 363 cm⁻¹, with the largest move of an atom taken as 0.1 Å, the first-order changes of length include −0.03 to +0.10 Å for Bi–O (2.42 to 2.51 Å long, and changing most at 2.51) and −0.04 to +0.08 Å for La–O (2.44 to 2.55 Å long, and changing most at 2.55).", "For the three strongest lines, the sites with at least 15% of the kinetic energy are: O2 (61%) and O1 (39%) in the A1 line at 363 cm⁻¹; O2 (96%) in the A1 line at 889 cm⁻¹; O2 (35%), O1 (30%), V2 (18%) and V1 (17%) in the B2 line at 792 cm⁻¹. An element's sites are numbered in the structure's order.", "Polar modes are given at their transverse frequencies, with only the Raman area that is scattered within about 15 cm⁻¹ of those. Their longitudinal and oblique waves scatter at other frequencies, up to 937 cm⁻¹, and are left out of the lines, the total and the shares.", "The remaining notes are on the crystal's structure and ground state.", "Without spin–orbit coupling, a wide gap in r²SCAN of an oxide of Bi is typically within about 10% of the measured edge of absorption."]}, "run_times": {"this_property": ["r²SCAN DFPT Γ-point phonons, permittivity and Born charges with their ground state (12 atoms, 45 k-points, further k-points of its own for the field's response): 19 s on 16 vCPUs (AMD EPYC).", "r²SCAN DFPT Γ-point phonons with their ground state (12 atoms, 192 k-points): 55 s on 16 vCPUs (AMD EPYC).", "r²SCAN DFPT Raman tensors and χ⁽²⁾ with their ground state (12 atoms, 3×3×3 k-mesh, further k-points of its own for the field's response): 37 s on 16 vCPUs (AMD EPYC).", "Together these used 30 vCPU-minutes."]}}